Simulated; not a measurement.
{"title": "A matched pair for the selective deposition of Si: SiCl₄, with no inhibitor, on bare Si and on SiOCH", "precursor": "SiCl₄ [silicon tetrachloride]", "series": ["Selective deposition: each precursor, with no inhibitor, on two surfaces. The first is bare Si(100), with buckled dimers (p(2×2)), and the second is methylated amorphous SiO₂ (a model of SiOCH), with 2.8 Si–CH₃ and 1.4 OH per nm²", "Selective deposition: SiCl₄ [silicon tetrachloride], with no inhibitor, on two surfaces. The first is bare Si(100), with buckled dimers (p(2×2)), and the second is each member in turn"], "method": "Plane-wave PAW DFT, on periodic slabs. Learned potentials quenched any glass and proposed the poses and paths, and r²SCAN+rVV10 refined the lowest, so it gives the structures, bond lengths and charges. The other functionals' energies are single points on those structures, with hybrids only where the slab has a gap. A lower pose or path may exist, and only a few sorts of first reaction were searched.", "known_errors": "Such calculations failed our test of whether they predict a measured selectivity. A kinetic rule, which we fixed beforehand, turned their energies into a call of growth on one surface, on the other, or with no selectivity. It was right for 22 of 50 published cases (44%), where always saying “no selectivity” is right for 25. Of the 25 selective cases it got 6 and had 3 backwards, and it called 9 of the other 25 selective. Where all the functionals agreed it was right for 19 of 38. On 24 further cases it got 11, as does that same guess. This tests the slabs, the energies and that rule together, and says nothing of any one energy's accuracy. The simpler comparisons of rates that are given here weren't tested themselves, and neither they nor the methods' agreement should be read as a forecast of whether or where a film grows. Each surface is one small, ideal patch, which is taken to stay as it is. A rate is that of the most reactive site that was found, however scarce, so a face with few such sites can seem as reactive as one with many. Steps, grain boundaries, dirt, later reactions, the precursor's decomposition in the gas and the growth of nuclei are left out, so a ratio of first steps' rates isn't a film's selectivity. This method's transition states missed our check against measurements: r²SCAN+rVV10 put 18 of 19, mostly of small molecules on silicon and metals, lower against the gas than experiments do, and was off by 0.38 eV on average (76% of their mean size, or 3.7 decades in a rate at 250 °C), and rev-vdW-DF2 by 0.30 eV (59%). A second check judged r²SCAN+rVV10's mean errors by pass marks that we fixed beforehand. Its measurements are mostly of small molecules, and its desorptions mostly of weakly bound ones, near 200 K. The 55 free-energy barriers to desorption from metals were 22% off, mostly too high, which passes, but is no better than guessing one value for all (rev-vdW-DF2 was 30% off, mostly too low, and misses). Without Au and Ag r²SCAN+rVV10's error is 32%, which would miss. The 31 on bare oxides and graphite were 18% off, which passes (rev-vdW-DF2 was 29% off, and misses). The 20 prefactors of desorption were 1.5 decades off, mostly too high, which only just passes, but is no better than guessing one value for all. The 16 free-energy barriers to a first reaction on metals were 26% off, mostly too low, which misses (rev-vdW-DF2 was 26% off, mostly too low, and misses). The 14 free-energy barriers to a layer's decomposition on metals were 51% off, mostly too high, which misses, and is no better than guessing one value for all (rev-vdW-DF2 was 50% off, and misses). The worst was four times too high, in a perfect layer that left its fragments no free site, and 3 more layers gave no value. The 10 chances that a precursor reacts at a collision were 4.2 decades off, too high in 8, which misses, and is no better than guessing one value for all (rev-vdW-DF2 was 4.0 decades off, too high in 8, and misses). About half of those references are our estimates from the dose that saturates a face, whereas the calculation is for its best site. The 12 chances that H₂ or CH₄ reacts at a collision with a metal were 1.6 decades off, too high in 12, which passes (rev-vdW-DF2 was 1.0 decades off, too high in 10, and passes). The 43 full layers' densities were 27% off, which misses. On metals the outcome was right for 42 of 43 molecules that react on heating, and 18 of 27 that leave whole, which misses. Another 5 of its slowest cases hadn't ended. No rate was checked for a precursor of Mo, Ru or Hf, on a native oxide, or for any precursor on a layer. The SiOCH slab may not be in its lowest form. ", "definitions": "Energies are electronic ones, in eV, with no zero-point term. A binding energy, a top and a reaction energy count from the surface and the molecule apart, and are negative where they lie lower. A reaction's top is its highest saddle, or what stands in for one, and its products may lie higher still. Its barrier is that top above the whole molecule's bound state, as it's given. No barrier was searched between that state and the gas or a path's start, so the desorption barrier is taken as the binding's size. A reaction's values are those of the site where its path was followed, and its product may lie lower at another. A table of the fastest reaction's rates takes each method's own fastest at each temperature. A star marks what is bound to the surface, and ·H a molecule or ligand that has taken up a hydrogen.", "rates": {"about": "Rates are by transition-state theory, from each named method's energies on r²SCAN+rVV10's structures, with a value for each temperature. The spread is the range of the methods' logarithms. rev-vdW-DF2 and optB88-vdW are close kin, so their agreement shows little. Gases are ideal, with their translation, rigid rotation, symmetry number and spin. Calculated vibrations are r²SCAN+rVV10's harmonic ones, of the whole molecule and of the surface's light atoms that it engages. A small imaginary one counts as real, and any under 50 cm⁻¹ is raised to that. Every site is taken to cover 0.2 nm², to match the calculated one, to ignore its neighbours and to trap each molecule that strikes it while it's empty. Desorption follows from that by detailed balance. “At once” marks a constant over kT/h, about 10¹³ s⁻¹, where this theory fails and no spread is given. A reaction's rate is how fast an unreacted site is converted for good, if that were its only reaction. A product can fall back until its by-product leaves, or until a further step uses it up, which is assumed to take a second. Only the time that a site spends unreacted is counted, so a rate can exceed that step's. The rate includes the wait for a molecule, so it can't exceed the collisions, and methods that all reach that limit may still differ on the barrier. Tunnelling, other conformers and a weakly bound molecule's free gliding are left out, so the spread isn't the whole error. These are single steps on an ideal face, and not rates of growth.", "celsius": [400, 500, 600], "pressures_Pa": {"precursor": 10}}, "surfaces": {"bare Si": {"is": "bare Si(100), with buckled dimers (p(2×2))", "note": "The p(2×2) buckling stands in for the real face's closely related c(4×2).", "slab's_band_edges_from_the_vacuum_eV": {"r²SCAN+rVV10": {"highest_filled": -5.35, "lowest_empty": -4.9}, "HSE06-D3(BJ)": {"highest_filled": -5.51, "lowest_empty": -4.7}}}, "SiOCH": {"is": "methylated amorphous SiO₂ (a model of SiOCH), with 2.8 Si–CH₃ and 1.4 OH per nm²", "note": "This is one patch of 1.5 nm² of one glass, whose sites differ from each other and from other patches'. It has strained small rings, and hollows about 5 Å deep. Its methyls are all on top, where a real low-k film also has them inside, and often pores.", "slab's_band_edges_from_the_vacuum_eV": {"r²SCAN+rVV10": {"highest_filled": -7.73, "lowest_empty": -1.43}, "HSE06-D3(BJ)": {"highest_filled": -8.57, "lowest_empty": -1.24}}}}, "precursor_on_the_clean_surfaces": {"bare Si": {"cell": "1.18 nm², 72 atoms before the gas, 2×2 k-points and 510 eV", "doubts": ["Scissions were searched for within a row of dimers. One across the trough between two rows is given only if a pose fell that way, and its top might be lower, as one molecule's was by 0.25 eV."], "whole_molecule": {"held_by": "no bond or hydrogen bond, going by distances", "shortest_distances_Å": {"its Cl to the face's Si": 3.26}, "binding_energy_eV": {"r²SCAN+rVV10": -0.42, "rev-vdW-DF2": -0.43, "optB88-vdW": -0.55, "HSE06-D3(BJ)": -0.63, "spread": "0.21 eV (50%)"}, "vibrations": "calculated", "desorption": {"log10_rate_constant_per_second": {"r²SCAN+rVV10": ["at once", "at once", "at once"], "rev-vdW-DF2": ["at once", "at once", "at once"], "optB88-vdW": [12.3, 12.7, 13.0], "HSE06-D3(BJ)": [11.7, 12.2, 12.5]}}}, "fastest_reaction_by_r²SCAN+rVV10_at_500_C": {"equation": "SiCl₄ → SiCl₃* + Cl* (one of its paths)", "doubts": ["Some of these results are doubtful; see the notes after them."], "sort": "scission of its Si–Cl bond", "lengths_at_its_top_Å": {"Si–Cl, parting": 2.06, "Si–Si, forming": 2.9, "Cl–Si, forming": 3.98}, "barrier_eV": {"r²SCAN+rVV10": 0.35, "rev-vdW-DF2": 0.3, "optB88-vdW": 0.31, "HSE06-D3(BJ)": 0.34, "spread": "0.05 eV (14%)"}, "top_eV": {"r²SCAN+rVV10": -0.07, "rev-vdW-DF2": -0.13, "optB88-vdW": -0.23, "HSE06-D3(BJ)": -0.28, "spread": "0.21 eV"}, "reaction_energy_eV": {"r²SCAN+rVV10": -2.43, "rev-vdW-DF2": -2.11, "optB88-vdW": -2.31, "HSE06-D3(BJ)": -2.62, "spread": "0.51 eV (21%)"}, "vibrations": "calculated", "log10_prefactor_per_second_at_500_C": 12.2, "notes_on_the_results": {"doubts": ["Another proposed path, which might be lower, came to nothing in DFT."]}}, "other_reactions": [{"equation": "SiCl₄ → SiCl₃* + Cl* (one of its paths)", "r²SCAN+rVV10": {"reaction_energy_eV": -2.58}, "notes_on_the_results": {"doubts": ["No path was found."]}}]}, "SiOCH": {"cell": "1.45 nm², 109 atoms before the gas, 1×1 k-points and 540 eV", "whole_molecule": {"held_by": "1 hydrogen bond between its Cl and the face's H", "shortest_distances_Å": {"its Cl to the face's H": 2.4}, "bader_charge_of_the_bound_molecule_e": 0.02, "binding_energy_eV": {"r²SCAN+rVV10": -0.46, "rev-vdW-DF2": -0.43, "optB88-vdW": -0.63, "HSE06-D3(BJ)": -0.61, "ωB97M-V": -0.5, "spread": "0.20 eV (43%)"}, "vibrations": "calculated", "desorption": {"log10_rate_constant_per_second": {"r²SCAN+rVV10": [13.0, "at once", "at once"], "rev-vdW-DF2": ["at once", "at once", "at once"], "optB88-vdW": [11.8, 12.3, 12.6], "HSE06-D3(BJ)": [11.9, 12.4, 12.7], "ωB97M-V": [12.8, 13.1, "at once"]}}}, "fastest_reaction_by_r²SCAN+rVV10_at_500_C": {"equation": "O–H* + SiCl₄ → O–SiCl₃* + HCl", "sort": "exchange of its Cl with the face's O–H", "lengths_at_its_top_Å": {"O–H, parting": 1.05, "Si–Cl, parting": 2.47, "H–Cl, forming": 1.77, "Si–O, forming": 1.76}, "barrier_eV": {"r²SCAN+rVV10": 1.03, "rev-vdW-DF2": 1.01, "optB88-vdW": 1.06, "HSE06-D3(BJ)": 1.07, "ωB97M-V": 1.09, "spread": "0.08 eV (8%)"}, "top_eV": {"r²SCAN+rVV10": 0.56, "rev-vdW-DF2": 0.58, "optB88-vdW": 0.43, "HSE06-D3(BJ)": 0.46, "ωB97M-V": 0.59, "spread": "0.16 eV (29%)"}, "reaction_energy_with_the_by_product_in_the_gas_eV": {"r²SCAN+rVV10": -0.52, "rev-vdW-DF2": -0.46, "optB88-vdW": -0.6, "HSE06-D3(BJ)": -0.6, "ωB97M-V": -0.58, "spread": "0.14 eV (27%)"}, "desorption_barrier_of_the_by_product_eV": {"r²SCAN+rVV10": 0.25, "rev-vdW-DF2": 0.23, "optB88-vdW": 0.32, "HSE06-D3(BJ)": 0.28, "ωB97M-V": 0.26, "spread": "0.09 eV (36%)"}, "vibrations": "calculated", "log10_prefactor_per_second_at_500_C": 11.3}}}, "comparison": {"about": "These are calculated steps on ideal slabs, and no forecast of whether or where a film grows, even where the methods agree. A rule that we built on such steps called 22 of 50 published cases of selective deposition rightly (44%), where always saying “no selectivity” gets 25. What follows comes from the same states as the rates above. The precursor's uptake is how often an empty site gains it for at least a second. Where the bound molecule stays that long, every collision is assumed to count, less any that a calculated saddle before that state turns back. Otherwise it's the collisions times the chance of its likeliest reaction that leaves its central atom there. It has a range where a product can fall back or carry that atom off, or where the whole molecule, if it ignored its neighbours, would fill most sites but leaves within a second, as the further step that uses that state up takes a second or no time. Where r²SCAN+rVV10 has a by-product leave within that second, its calculated exit is the further step, and gives no range.", "log10_of_the_precursor's_uptake_on_bare Si_over_that_on_SiOCH": {"r²SCAN+rVV10": [5.2, 4.7, 4.2], "rev-vdW-DF2": [5.8, 5.0, "3.4 to 4.7"], "optB88-vdW": [5.5, 4.9, 3.7], "HSE06-D3(BJ)": [6.1, 5.4, 4.9], "spread": [0.9, 0.7, 1.5]}, "at_500_C": "By r²SCAN+rVV10, on bare Si the precursor is taken up by reacting (SiCl₄ → SiCl₃* + Cl* (one of its paths)), at about 10^1 s⁻¹. On bare Si that reaction may have an easier way than the one that is given, so the rate may be too low. On bare Si a reaction whose path wasn't found could be faster. On SiOCH the precursor is taken up by reacting (O–H* + SiCl₄ → O–SiCl₃* + HCl), at about 10^-4 s⁻¹. Its calculated uptake is at least tenfold faster on bare Si by all 4 methods."}, "run_times": {"about": "Measured hours of all the calculations that this pair draws on, most of which other records share. A card is a GPU.", "programs": ["dft", "dft", "PET-MAD-S 1.6.0", "simple-dftd3 1.7"], "r²SCAN+rVV10": {"core_hours": 152.73}, "rev-vdW-DF2": {"core_hours": 6.72}, "optB88-vdW": {"core_hours": 6.62}, "HSE06-D3(BJ)": {"core_hours": 15.13}, "ωB97M-V": {"core_hours": 15.12, "card_hours": 0.01}, "searches, and other runs": {"core_hours": 53.85, "card_hours": 0.07}}}